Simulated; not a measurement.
{"material": "amorphous SiO₂/largely crystalline HfO₂ with an oxide layer of 50% Al and 50% Zr", "family": "dipole layers between amorphous silica and largely crystalline hafnia", "design": {"dopant": "Al", "codopant": "Zr", "share": 50}, "added_cations_1e14_per_cm2": {"Al": 3.63, "Zr": 3.63}, "method": "Learned potentials made this structure. NEP89 quenched the two films, and PET-MAD relaxed them, and then, with every mass set to 25 u, melted the middle of the stack at 5000 K, held it at 3200 K for 4.5 ps, cooled it to 1400 K in 9 ps and then to 100 K, and relaxed it. r²SCAN at 500 eV (PAW, Γ point, dipole correction) then relaxed it for up to 12 steps, towards 0.12 eV/Å. Atoms tagged 0 stayed where the potentials put them, and those tagged 2 moved as one body. The undoped stacks' and crystalline oxides' values were calculated beforehand in the DFT code, with the same PAW files. A threshold shift is the vacuum step of a blank, which is the same stack with a layer of HfO₂, less this stack's.", "check_against_measurements": "This method missed its check: for six elements, differences between mean shifts were 0.32 V off, where 0.25 was allowed and predicting no change gives 0.44. That supports a large change's direction, and not its size. The other quantities are unchecked. Measured with Al alone, in other stacks: +40 mV for each 10¹⁴/cm² (Suarez-Segovia et al., IEEE Electron Device Letters), and +0.12 V for 0.56 nm of its oxide (Zheng et al., IEEE Transactions on Electron Devices, 2022). No measured shift was compared for Zr.", "limits": "There is no silicon channel, gate metal or fixed charge, and the layer was put at the interface by hand. The potentials have no explicit long-range electrostatics. PET-MAD's energies favour large dipoles more than r²SCAN's do, so it probably exaggerates differences between layers. The slab's free faces can set its gap. The melt's height is fixed by an assumed volume for each oxide, which the added thickness mostly repeats.", "note": "This is one small glass. Its step scatters from glass to glass by 0.6 to 1.2 V, depending on the layer, so only the mean of many is a prediction. A state's shares are as the DFT code divides it among the atoms, and another division would give other shares.", "zero_of_the_shifts": "The blank only adds HfO₂ to HfO₂, which should shift nothing, yet its vacuum step lies 0.26 ± 0.05 V from that of the stack with no layer, for an unknown cause. So the zero of these shifts is unsure by about that much, and those from the blank were mostly more negative than the measured ones.", "threshold_shift_of_all_cells_V": {"mean": 0.092, "standard_error": 0.076, "cells": 128, "mean_from_the_stack_with_no_layer": 0.357}, "r2SCAN": {"vacuum_step_hafnia_less_silica_eV": -1.486, "slab_gap_eV": 4.408, "highest_filled_state_shares": {"O": 0.94, "Si": 0.02, "Hf": 0.04, "Zr": 0.0, "Al": 0.0}, "lowest_empty_state_shares": {"O": 0.35, "Si": 0.03, "Hf": 0.03, "Zr": 0.58, "Al": 0.01}, "threshold_shift_V": -0.058, "largest_force_left_eV_per_angstrom": 0.054, "dopants": {"Al": {"effective_coordination_number": 4.2, "oxygen_bond_angstrom": 1.81, "share_of_its_oxygens_on_Si": 0.44, "share_of_its_oxygens_on_Hf": 0.56}, "Zr": {"effective_coordination_number": 4.17, "oxygen_bond_angstrom": 2.016, "share_of_its_oxygens_on_Si": 0.61, "share_of_its_oxygens_on_Hf": 0.39}}, "Si_O_Si_bridges": 38, "oxygens_on_one_Si": 20, "O_O_bonds": 0}, "structure_from_the_learned_potentials": {"cell_angstrom": [10.5, 10.5, 29.0], "elements": "O Si Si Si O O O Si O O O O O O O Si O O Si Si O O Si O O Si O O Si O Si O Si O Si O O O Si O O O O O Si Si O O O Si O O O O Si O O Si O O O O O Si O Si O Si Si Si O O O O O Hf O Hf O O Hf Hf Hf Hf Hf O O O Hf O O O O Hf O Hf O O O O O O O O O O O O O Hf O Hf Hf O Hf Hf O O O O Hf Hf O O O Hf O O Hf O Hf Hf Hf O O O Hf O O O O Hf O O O O O O O O O Zr O O Zr O Al Zr O O O Al Al Zr Al O", "tags": "1110101001101010110001001000111010000111111011110110101010000101001110101111211111112121212222212212122212221221222111112111222111222211221221211111111111111111111111", "positions_angstrom": [[1.603, 6.705, 16.297], [5.657, 9.625, 10.108], [0.922, 8.186, 16.188], [6.634, 8.382, 7.551], [4.854, 2.518, 16.31], [3.826, 2.789, 8.866], [6.176, 9.653, 14.09], [9.465, 2.589, 8.319], [0.504, 2.255, 7.855], [8.543, 9.138, 13.293], [3.944, 7.828, 12.579], [0.215, 10.23, 7.813], [5.581, 6.238, 10.957], [9.564, 5.928, 6.132], [4.138, 8.988, 10.346], [0.152, 10.073, 6.177], [2.102, 9.21, 15.866], [7.738, 4.65, 11.301], [8.408, 1.641, 5.882], [4.251, 2.934, 7.326], [5.741, 6.997, 7.553], [4.266, 5.471, 13.292], [5.97, 5.375, 7.474], [7.142, 5.053, 6.41], [7.98, 6.842, 9.891], [5.689, 0.572, 6.144], [8.088, 7.968, 7.008], [10.138, 7.206, 8.442], [10.469, 1.498, 13.281], [6.463, 4.796, 17.42], [6.949, 5.607, 10.271], [8.391, 1.663, 7.517], [4.66, 2.116, 10.136], [6.766, 9.087, 8.993], [2.854, 0.858, 6.19], [1.548, 0.157, 5.518], [4.211, 0.313, 5.474], [1.192, 0.568, 10.009], [9.511, 7.436, 9.925], [8.899, 5.896, 13.634], [5.228, 0.634, 9.754], [10.292, 5.545, 18.182], [6.029, 2.796, 10.641], [4.683, 4.481, 7.027], [0.416, 9.992, 10.954], [3.277, 9.067, 11.739], [9.433, 2.825, 13.285], [9.142, 2.342, 9.89], [3.076, 2.492, 6.265], [3.37, 2.709, 15.524], [10.276, 6.72, 11.15], [6.43, 4.784, 8.91], [9.762, 9.044, 10.308], [9.149, 4.119, 7.923], [7.404, 5.982, 14.265], [2.651, 0.53, 7.8], [3.41, 10.44, 12.592], [9.586, 7.378, 6.909], [9.504, 0.503, 5.484], [8.792, 3.213, 5.483], [6.974, 1.133, 5.294], [3.591, 2.174, 11.359], [6.045, 9.573, 6.638], [3.07, 1.535, 12.748], [5.433, 1.809, 7.181], [8.686, 4.574, 6.429], [6.46, 9.347, 11.487], [7.15, 9.952, 12.823], [5.047, 6.583, 12.45], [1.196, 0.878, 8.434], [3.109, 4.313, 15.456], [10.424, 8.464, 6.011], [10.37, 0.137, 17.712], [1.337, 2.61, 19.944], [5.023, 2.504, 20.028], [6.376, 8.739, 15.799], [10.218, 1.246, 21.891], [3.242, 4.017, 19.64], [5.22, 10.019, 16.827], [6.669, 7.703, 17.937], [4.974, 6.513, 18.377], [10.149, 3.942, 19.55], [10.176, 9.306, 19.374], [6.79, 8.986, 19.581], [6.718, 5.025, 23.28], [3.258, 5.434, 18.091], [4.969, 8.977, 23.644], [10.087, 2.61, 17.956], [4.969, 7.609, 22.174], [3.791, 2.111, 14.061], [3.214, 3.774, 21.694], [6.718, 6.493, 21.885], [10.221, 3.774, 21.697], [10.217, 5.023, 23.283], [3.216, 1.245, 21.889], [8.637, 1.159, 17.432], [4.965, 3.728, 23.644], [1.47, 8.974, 23.646], [7.491, 6.911, 15.625], [10.217, 6.493, 21.889], [6.743, 2.198, 18.016], [1.47, 3.727, 23.656], [1.467, 0.916, 23.706], [8.468, 0.92, 23.705], [10.154, 0.733, 14.66], [8.464, 6.172, 23.703], [6.725, 3.772, 21.696], [4.969, 0.918, 23.698], [1.5, 5.086, 19.905], [4.968, 2.359, 22.173], [6.725, 9.022, 21.691], [1.42, 1.475, 18.11], [1.467, 7.608, 22.171], [1.467, 6.17, 23.704], [8.468, 7.61, 22.172], [1.527, 6.502, 18.449], [5.034, 7.733, 20.034], [1.481, 6.44, 13.645], [3.086, 0.058, 17.931], [3.332, 7.998, 18.159], [10.218, 10.27, 23.277], [4.816, 1.289, 18.224], [8.182, 10.359, 18.99], [8.565, 8.026, 20.022], [3.22, 6.494, 21.889], [6.72, 10.274, 23.276], [10.22, 9.023, 21.69], [8.107, 9.943, 16.142], [6.767, 3.693, 19.557], [8.486, 2.666, 20.108], [1.467, 2.361, 22.18], [8.47, 2.363, 22.178], [3.217, 10.27, 23.276], [8.473, 3.728, 23.655], [1.369, 10.433, 19.738], [9.097, 4.705, 16.046], [3.217, 5.023, 23.28], [6.722, 1.245, 21.886], [5.071, 10.278, 19.587], [4.97, 6.17, 23.706], [8.471, 8.977, 23.647], [3.112, 9.36, 19.66], [3.217, 9.022, 21.689], [1.432, 7.898, 19.991], [0.185, 8.145, 17.694], [1.605, 8.974, 11.563], [6.408, 6.854, 13.332], [7.912, 2.352, 15.826], [10.192, 0.433, 12.061], [1.504, 1.918, 13.005], [3.244, 2.547, 18.339], [3.101, 6.129, 14.798], [7.42, 1.019, 12.527], [2.114, 1.96, 16.199], [10.311, 7.138, 13.071], [4.498, 7.608, 15.879], [6.459, 3.3, 16.364], [8.397, 5.871, 17.391], [5.124, 5.051, 19.734], [7.002, 4.398, 14.567], [8.228, 5.057, 19.3], [9.252, 9.766, 14.803], [3.616, 9.136, 16.735], [7.847, 2.649, 11.366], [8.658, 3.571, 14.761], [10.297, 8.332, 15.01]]}, "structure_after_r2SCAN": {"cell_angstrom": [10.5, 10.5, 29.0], "elements": "O Si Si Si O O O Si O O O O O O O Si O O Si Si O O Si O O Si O O Si O Si O Si O Si O O O Si O O O O O Si Si O O O Si O O O O Si O O Si O O O O O Si O Si O Si Si Si O O O O O Hf O Hf O O Hf Hf Hf Hf Hf O O O Hf O O O O Hf O Hf O O O O O O O O O O O O O Hf O Hf Hf O Hf Hf O O O O Hf Hf O O O Hf O O Hf O Hf Hf Hf O O O Hf O O O O Hf O O O O O O O O O Zr O O Zr O Al Zr O O O Al Al Zr Al O", "tags": "1110101001101010110001001000111010000111111011110110101010000101001110101111211111112121212222212212122212221221222111112111222111222211221221211111111111111111111111", "positions_angstrom": [[1.792, 6.516, 16.135], [5.661, 9.594, 10.098], [1.135, 8.011, 16.034], [6.634, 8.382, 7.551], [5.095, 2.332, 16.179], [3.826, 2.789, 8.866], [6.21, 9.628, 14.038], [9.465, 2.589, 8.319], [0.504, 2.255, 7.855], [8.57, 9.082, 13.259], [4.047, 7.749, 12.602], [0.215, 10.23, 7.813], [5.649, 6.292, 10.901], [9.564, 5.928, 6.132], [4.187, 8.869, 10.334], [0.152, 10.073, 6.177], [2.34, 9.0, 15.706], [7.714, 4.618, 11.306], [8.408, 1.641, 5.882], [4.251, 2.934, 7.326], [5.741, 6.997, 7.553], [4.437, 5.329, 13.168], [5.97, 5.375, 7.474], [7.142, 5.053, 6.41], [8.026, 6.812, 9.897], [5.689, 0.572, 6.144], [8.088, 7.968, 7.008], [10.138, 7.206, 8.442], [10.608, 1.404, 13.273], [6.692, 4.61, 17.299], [6.985, 5.593, 10.251], [8.391, 1.663, 7.517], [4.678, 2.063, 10.086], [6.766, 9.087, 8.993], [2.854, 0.858, 6.19], [1.548, 0.157, 5.518], [4.211, 0.313, 5.474], [1.234, 0.488, 9.999], [9.56, 7.369, 9.931], [9.067, 5.748, 13.507], [5.148, 0.56, 9.689], [10.526, 5.382, 18.09], [6.089, 2.682, 10.56], [4.683, 4.481, 7.027], [0.504, 9.892, 10.954], [3.35, 8.953, 11.73], [9.614, 2.736, 13.236], [9.179, 2.325, 9.892], [3.076, 2.492, 6.265], [3.611, 2.537, 15.419], [10.384, 6.566, 11.053], [6.43, 4.784, 8.91], [9.819, 8.953, 10.364], [9.149, 4.119, 7.923], [7.589, 5.84, 14.168], [2.651, 0.53, 7.8], [3.475, 10.348, 12.53], [9.586, 7.378, 6.909], [9.504, 0.503, 5.484], [8.792, 3.213, 5.483], [6.974, 1.133, 5.294], [3.621, 2.122, 11.306], [6.045, 9.573, 6.638], [3.178, 1.443, 12.691], [5.433, 1.809, 7.181], [8.686, 4.574, 6.429], [6.491, 9.38, 11.465], [7.211, 9.94, 12.804], [5.17, 6.53, 12.418], [1.196, 0.878, 8.434], [3.338, 4.139, 15.37], [10.424, 8.464, 6.011], [10.607, -0.067, 17.58], [1.596, 2.36, 19.784], [5.293, 2.249, 19.868], [6.587, 8.553, 15.618], [10.492, 0.972, 21.716], [3.511, 3.781, 19.477], [5.471, 9.768, 16.737], [6.934, 7.461, 17.801], [5.246, 6.254, 18.23], [10.41, 3.721, 19.383], [10.413, 9.099, 19.23], [7.049, 8.756, 19.418], [6.992, 4.751, 23.104], [3.523, 5.21, 17.936], [5.243, 8.703, 23.469], [10.37, 2.426, 17.776], [5.244, 7.335, 21.999], [4.012, 1.995, 13.937], [3.488, 3.5, 21.519], [6.992, 6.219, 21.71], [10.495, 3.5, 21.522], [10.492, 4.749, 23.107], [3.49, 0.971, 21.713], [8.889, 0.98, 17.304], [5.239, 3.454, 23.469], [1.745, 8.7, 23.47], [7.735, 6.756, 15.522], [10.491, 6.219, 21.714], [6.98, 1.965, 17.866], [1.744, 3.453, 23.481], [1.741, 0.642, 23.531], [8.742, 0.646, 23.53], [10.299, 0.621, 14.65], [8.738, 5.898, 23.528], [6.999, 3.498, 21.521], [5.243, 0.644, 23.523], [1.768, 4.837, 19.726], [5.242, 2.085, 21.998], [6.999, 8.748, 21.516], [1.673, 1.248, 17.963], [1.741, 7.334, 21.996], [1.741, 5.896, 23.528], [8.743, 7.336, 21.996], [1.788, 6.279, 18.292], [5.297, 7.482, 19.871], [1.68, 6.204, 13.5], [3.329, -0.178, 17.77], [3.59, 7.765, 17.991], [10.492, 9.996, 23.102], [5.073, 1.042, 18.07], [8.444, 10.137, 18.864], [8.829, 7.771, 19.835], [3.494, 6.22, 21.714], [6.994, 10.0, 23.1], [10.494, 8.749, 21.515], [8.297, 9.768, 16.051], [7.026, 3.436, 19.409], [8.757, 2.396, 19.916], [1.741, 2.087, 22.005], [8.744, 2.089, 22.003], [3.491, 9.996, 23.1], [8.747, 3.454, 23.48], [1.63, 10.183, 19.588], [9.329, 4.603, 15.954], [3.491, 4.749, 23.105], [6.996, 0.971, 21.711], [5.323, 10.034, 19.439], [5.244, 5.896, 23.531], [8.745, 8.703, 23.472], [3.37, 9.114, 19.499], [3.491, 8.748, 21.514], [1.713, 7.645, 19.831], [0.424, 7.954, 17.539], [1.678, 8.839, 11.552], [6.542, 6.756, 13.314], [8.157, 2.226, 15.728], [10.321, 0.311, 12.091], [1.637, 1.834, 13.017], [3.507, 2.304, 18.198], [3.301, 5.942, 14.697], [7.523, 1.004, 12.54], [2.364, 1.756, 16.063], [10.539, 6.948, 12.968], [4.72, 7.407, 15.712], [6.683, 3.132, 16.228], [8.631, 5.744, 17.324], [5.381, 4.802, 19.597], [7.192, 4.256, 14.485], [8.481, 4.806, 19.172], [9.425, 9.627, 14.703], [3.855, 8.909, 16.585], [7.875, 2.62, 11.358], [8.878, 3.473, 14.697], [10.509, 8.2, 14.846]]}, "run_times": ["melt and quench of 2 cells with the learned potential PET-MAD, 64 runs (166 atoms): 2,160 to 4,729 s each on 4 vCPUs (Intel Xeon).", "r²SCAN relaxation, 128 runs (166 atoms): 83 to 837 s each on 16 vCPUs (AMD EPYC, Intel Xeon).", "HSE06 single point, 4 runs (166 atoms): 379 to 714 s each on 16 vCPUs (AMD EPYC, Intel Xeon)."]}